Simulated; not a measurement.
{"formula": "MnPaCl6", "space_group": "P-31m", "property": "orbital make-up of the electronic states", "method": {"name": "r²SCAN+U+rVV10 (U = 1.7 eV on Mn), with Löwdin's projections of the states", "program": "our DFT code", "known_error": "In our tests on eleven compounds of Cr to Ni, VASP's U, which acts on other orbitals than our DFT code's, gave the d states 1 to 9 points more of the valence edge, in one made the lowest empty state another band's, and moved the d states' centre up by up to 0.4 eV and the anion's p down by up to 0.6 in the five where those were compared, while another choice of orbitals often changes a share by 10 to 60% of itself."}, "notes": ["Our DFT code projects the states on free atoms' orbitals, made orthogonal by Löwdin's method, and our own script averages over energy, so counts and shares are approximate.", "A shell's centre is the mean energy of the middle 80% of its filled states, over all its element's atoms, and its marks are the means around their 10% and 90% points. Its count includes its share of the bonds, so a formally empty shell has one too.", "Energies are from the valence-band top, and states are counted down to −12 eV, or −17 for Pa 6d and Cl 3p. A shell may have gaps between its marks, so its centre is a mean and needn't be a level. Weight in a distant band can pull a mark far out, and the centre too.", "The U lowers the filled states of the shell that it acts on and raises the empty ones, so these figures depend on its size.", "In reality the 5f states of Pa are much changed by spin–orbit coupling and by correlation, which are left out, so their figures are only a rough guide.", "The shares of the highest filled and the lowest empty state are means over any states that are degenerate with them. Those within 0.3 eV can differ, since a flatter band nearby can outweigh that state.", "The rest of the states lies in shells that aren't named, such as most elements' outer s, or in no orbital, as between the atoms. Most metals' empty p shells aren't projected on, so their neighbours' counts and shares take in part of that weight.", "The d shell of Pa is wide enough to take in part of the neighbours' states, so its weight in the filled states can be too high.", "The remaining notes are on the crystal's structure and ground state.", "Few compounds of Pa have been made, so a missing competing phase is likelier than usual.", "A partly filled 5f shell has several states in r²SCAN, and a calculation can end in one that is up to 0.1 eV per atom above the lowest, with another gap and another ranking of the magnetic orders.", "r²SCAN puts the filled 5f levels of protactinium too high and the empty ones too low, so the real gap may be much wider than r²SCAN's, as it was by 1.5 to 2 eV in our tests of three dioxides.", "With spin–orbit coupling a gap in r²SCAN+U+rVV10 is usually too narrow, so it needn't be nearer the real one than the gap without.", "r²SCAN+U+rVV10 can choose the wrong magnetic order, or give one to a crystal that really has none."], "caution": "The crystal's structure or ground state is in some doubt; see the notes after the results.", "values": {"filled_shells": {"Mn 3d": {"electrons_per_atom": 5.2, "centre_eV": -4.83, "lower_mark_eV": -5.9, "upper_mark_eV": -2.6}, "Pa 6d": {"electrons_per_atom": 2.2, "centre_eV": null, "lower_mark_eV": null, "upper_mark_eV": -4.0}, "Pa 5f": {"electrons_per_atom": 1.8, "centre_eV": -1.68, "lower_mark_eV": -4.3, "upper_mark_eV": 0.0}, "Cl 3p": {"electrons_per_atom": 5.4, "centre_eV": -4.13, "lower_mark_eV": -5.5, "upper_mark_eV": -3.0}}, "shares_within_0.3_eV_of_the_valence_band_top_percent": {"Pa 5f": 97, "Mn 3d": 1, "Cl 3p": 1}, "shares_within_0.3_eV_of_the_conduction_band_bottom_percent": {"Pa 5f": 70, "Mn 3d": 15, "Cl 3p": 6, "Pa 6d": 5, "the rest": 4}, "shares_of_the_highest_filled_state_percent": {"Pa 5f": 98, "Cl 3p": 1}, "shares_of_the_lowest_empty_state_percent": {"Pa 5f": 81, "Mn 3d": 12, "Cl 3p": 4, "the rest": 3}, "other_spins_edge_below_the_valence_band_top_eV": 2.18, "other_spins_edge_above_the_conduction_band_bottom_eV": 0.63, "top_and_bottom_have_opposite_spins": false}, "structure": {"cell": {"a": 6.289, "c": 6.66}, "sites": [["Mn", "1a", 0, 0, 0], ["Pa", "1b", 0, 0, 0.5], ["Cl", "6k", 0.3189, 0, 0.239]], "relaxed_in": "r²SCAN+U+rVV10 (U = 1.7 eV on Mn)", "starting_structure": "a calculated one from the Alexandria database"}, "ground_state": {"method": "r²SCAN+U+rVV10", "program": "our DFT code", "energy_above_hull_meV_per_atom": 88, "magnetic_order": "ferrimagnetic", "kind_of_order_is_decided_in_this_method": false}, "notes_on_the_results": {"notes": ["Part of Pa 6d lies far down, among the s bands, which pull its lower mark down to −16.4 eV, and can pull its centre too, which comes out at −7.26 eV, so neither is given as a value.", "The remaining notes are on the crystal's structure and ground state.", "The crystal's relaxation began in space group C2/m with 8 atoms in the primitive cell, and ended within 0.03 Å of the higher symmetry of space group P-31m.", "The ground state's moments on protactinium are the spins alone, without the orbital moments that spin–orbit coupling brings. The real moments on protactinium, and their order, may be quite different, or they may vanish.", "The magnetic order is undecided, since the lowest states are too close to rank with confidence."]}, "run_times": {"this_property": ["Our DFT code, r²SCAN+U+rVV10 single point with density of states (8 atoms, 180 k-points, 900-point k-mesh for the density of states, spin-polarised): 53 s on 16 vCPUs (Intel Xeon)."]}}